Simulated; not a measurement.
{"formula": "Sc3Ni2CuAl3", "space_group": "P-62m", "property": "Bader charges", "method": {"name": "r²SCAN, with Bader's analysis of the density", "program": "our DFT code", "known_error": "In our tests on over 100 crystals, our DFT code's and VASP's mean charges of an element differed by 0.01 e in the median, and by about 0.3 e at most, in perchlorates, where our DFT code's match a calculation with all the electrons."}, "notes": ["A Bader charge is not an oxidation state: in a salt it's usually smaller, and in an alloy it also counts how the atoms share the space.", "Our own script averages the atoms' charges, and gives any maximum of the density on a bond between two like atoms of a non-metal or metalloid to those atoms.", "Electrons between the atoms, as in an electride, count as an atom's unless the density has a maximum there."], "values": {"mean_charges_e": {"Sc": 1.52, "Ni": -1.9, "Cu": -2.59, "Al": 0.61}, "mean_basin_volumes_Å3": {"Sc": 11.0, "Ni": 22.4, "Cu": 24.6, "Al": 13.7}}, "structure": {"cell": {"a": 6.987, "c": 3.393}, "sites": [["Sc", "3f", 0.4111, 0, 0], ["Ni", "2d", "1/3", "2/3", 0.5], ["Cu", "1a", 0, 0, 0], ["Al", "3g", 0.7421, 0, 0.5]], "relaxed_in": "r²SCAN", "starting_structure": "a calculated one from the Open Quantum Materials Database"}, "ground_state": {"method": "r²SCAN", "program": "our DFT code", "energy_above_hull_meV_per_atom": 20, "magnetic_order": "none"}, "run_times": {"this_property": ["Our DFT code, r²SCAN single point with Bader charges (9 atoms, 686 k-points): 35 s on 4 vCPUs (AMD EPYC)."]}}